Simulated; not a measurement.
{"formula": "YCuOS", "space_group": "P4/nmm", "property": "refractive index and optical absorption", "method": {"name": "r²SCAN by independent particles, moved to HSE06's gap, without excitons, local fields, phonons or spin–orbit coupling", "program": "dft", "known_error": "In our tests on 54 crystals with direct gaps over 1.2 eV, it missed the refractive index measured below the gap by 3% on average, while Abbe numbers were about a quarter too high, and absorption near the edge was often only half the measured."}, "notes": ["The onsets share the error of HSE06's gap. In our tests on 80 compounds of Cu or Ag, HSE06 missed the measured gap by 0.35 eV on average, and was usually too narrow.", "The remaining notes are on the crystal's structure and ground state.", "r²SCAN puts Cu's and Ag's filled d levels too high, so such a compound's gap is typically 0.6 to 1.1 eV too narrow, and can close."], "structure": {"origin_choice": 2, "cell": {"a": 3.809, "c": 8.348}, "sites": [["Y", "2c", 0.25, 0.25, 0.3636], ["Cu", "2a", 0.75, 0.25, 0], ["O", "2b", 0.75, 0.25, 0.5], ["S", "2c", 0.25, 0.25, 0.8262]], "relaxed_in": "r²SCAN", "starting_structure": "a calculated one from the Open Quantum Materials Database"}, "values": {"refractive_index_at_long_wavelengths": 2.47, "electronic_permittivity": 6.11, "refractive_index_at_589_nm": 2.61, "refractive_index_at_589_nm_by_polarisation": {"across c": 2.65, "along c": 2.51}, "birefringence_at_long_wavelengths": 0.105, "birefringence_at_589_nm": 0.141, "abbe_number": null, "onset_of_direct_absorption_at_1_per_μm_eV": 2.78, "onset_above_band_gap_eV": 0.05, "onset_of_direct_absorption_at_10_per_μm_eV": 3.8, "direct_absorption_at_589_nm_per_μm": 0, "efficiency_of_an_ideal_solar_cell_0.5_μm_thick_by_direct_absorption_percent": 7.2}, "ground_state": {"method": "r²SCAN", "program": "dft", "energy_above_hull_meV_per_atom": 36, "magnetic_order": "none"}, "notes_on_the_results": {"notes": ["Every transition is moved up by 0.77 eV, which makes the least direct gap 2.72 eV, as in HSE06. That is also its band gap.", "The transition across r²SCAN's least direct gap, at Γ, is allowed: its Kane energy 2|p|²/m is 1.69 eV, as a mean over polarisations (2.5 across c and 0.00 along c). That is summed over the 2 transitions within about 0.03 eV of the lowest.", "Some polarisation reaches 1 per μm at 2.75 eV, and at 3.28 eV all of them do, a spread of 0.53 eV. By axis, it is first reached at 2.75 eV across c and 3.28 eV along c.", "Up to 10 eV, the mean ε₂, smoothed, has peaks of 7.2 at 5.2 eV, 7.5 at 6.3 eV, 9.8 at 7.3 eV and 7.7 at 8.7 eV.", "The mean index rises by 0.1240 from 656 to 486 nm, for an Abbe number of 12.9, which doesn't count, since the crystal absorbs at or near those wavelengths.", "Sunlight (AM1.5G) offers 3.8 mA/cm² above the band gap of 2.72 eV, of which a film 500 nm thick on a mirror, with no reflection at its front, absorbs 3.2. With only the radiative loss of a perfect absorber with that gap, a film's efficiency would be 7.2%."]}, "run_times": {"this_property": ["HSE06 single point (8 atoms, 72 k-points): 12 s on 16 vCPUs (AMD EPYC).", "r²SCAN single point with independent-particle optics, 2 runs (8 atoms, 128 k-points): 10 s (1 k-point for the optics, 23 empty bands) and 96 s (36 empty bands) on 4 vCPUs (AMD EPYC).", "Together these used 10 vCPU-minutes."]}}